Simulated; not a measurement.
{"formula": "Rb2TlCdBr6", "space_group": "P2_1/c", "property": "electric field gradients and quadrupole couplings", "method": {"name": "r²SCAN+rVV10", "program": "dft", "known_error": "In our tests on 74 crystals, 83 quadrupole couplings of various elements lay typically 10% from the measured ones, and within 25% four times in five, though small ones can be far off."}, "notes": ["The gradients are for atoms at rest. Vzz is the tensor's principal value of largest size. A coupling is the size of eQVzz/h, for the isotope's tabulated quadrupole moment Q (Stone, IAEA, INDC(NDS)-0833, 2021). A site's number counts its element's sites in the structure's order.", "Spin–orbit coupling is left out, which can move the gradients at and beside Tl. In our tests it moved some heavy elements' by next to nothing, and Bi's in Bi₂Se₃ by over half.", "We haven't compared a gradient at Tl with measurement, so the known error doesn't cover it."], "caution": "Some of these results are doubtful; see the notes after them.", "structure": {"cell": {"a": 7.622, "b": 7.979, "c": 13.458, "beta": 124.42}, "sites": [["Rb", "4e", 0.2744, 0.0715, 0.7511], ["Tl", "2a", 0, 0, 0], ["Cd", "2d", 0.5, 0, 0.5], ["Br", "4e", 0.1846, 0.0036, 0.2578], ["Br", "4e", 0.2411, 0.6908, 0.0369], ["Br", "4e", 0.3484, 0.2082, 0.0373]], "relaxed_in": "r²SCAN+rVV10", "starting_structure": "a calculated one from the Alexandria database"}, "values": {"sites": {"Rb": {"Vzz_1e21_V_per_m2": 1.12, "asymmetry": 0.99, "isotope": "87Rb", "quadrupole_coupling_size_MHz": 3.62, "highest_NQR_line_MHz": 2.08}, "Tl": {"Vzz_1e21_V_per_m2": 2.29, "asymmetry": 0.36}, "Cd": {"Vzz_1e21_V_per_m2": 0.93, "asymmetry": 0.66}, "Br1": {"Vzz_1e21_V_per_m2": 29.6, "asymmetry": 0.12, "Vzz_axis": "along its bonds to Cd and Tl", "isotope": "79Br", "quadrupole_coupling_size_MHz": 221, "highest_NQR_line_MHz": 111}, "Br2": {"Vzz_1e21_V_per_m2": 27.7, "asymmetry": 0.02, "Vzz_axis": "at 15° to its shortest bond (to Cd)", "isotope": "79Br", "quadrupole_coupling_size_MHz": 207, "highest_NQR_line_MHz": 103}, "Br3": {"Vzz_1e21_V_per_m2": 28.1, "asymmetry": 0.02, "Vzz_axis": "at 13° to its shortest bond (to Cd)", "isotope": "79Br", "quadrupole_coupling_size_MHz": 210, "highest_NQR_line_MHz": 105}}}, "ground_state": {"method": "r²SCAN+rVV10", "program": "dft", "energy_above_hull_meV_per_atom": 49, "magnetic_order": "none"}, "notes_on_the_results": {"notes": ["By Löwdin's projections, Br1's p orbital along the axis of Vzz holds 1.68 electrons, and the two across it 1.94 each on average; Br2's p orbital along the axis of Vzz holds 1.70 electrons, and the two across it 1.93 each on average; Br3's p orbital along the axis of Vzz holds 1.69 electrons, and the two across it 1.93 each on average. These counts move charge from anions to cations, so they compare only between sites with like neighbours, and to about 0.03 electron. In our tests such counts followed large changes of a gradient, but not always those of about 10%.", "At Rb, Tl and Cd, a coarser mesh of k-points may change the gradient by up to a quarter, or by 0.04 × 10²¹ V/m² where it is small.", "Where the asymmetry is near 1, Vzz's sign and axis say little.", "The remaining notes are on the crystal's structure and ground state.", "In our runs, under 1% of the halogen-rich crystals that began from a measured structure were metals without moments. So the real crystal may distort, split its valences or take moments, and have a gap, though HSE06 seldom opened one in such a metal's own structure."]}, "run_times": {"this_property": ["r²SCAN+rVV10 single point with electric field gradients, 2 runs (20 atoms): 26 s (140 k-points) and 50 s (294 k-points) on 16 vCPUs (Intel Xeon).", "r²SCAN+rVV10 single point (20 atoms, 140 k-points): 39 s on 16 vCPUs (Intel Xeon).", "Together these used 31 vCPU-minutes."]}}